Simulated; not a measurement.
{"step": "H in the O vacancy → the vacancy + H on a nearby anion, in a cell of charge +1", "site": "a vacancy of O", "place": "3.1 Å into the amorphous InGaZnO₄ from interface 2, amorphous InGaZnO₄ over amorphous SiO₂", "stack": "amorphous SiO₂ on amorphous InGaZnO₄", "series": ["the reactions of one O vacancy (at O204, a vacancy of O) in a stack of amorphous SiO₂ on amorphous InGaZnO₄, by the reagent", "the step H in the O vacancy → the vacancy + H on a nearby anion, in a cell of charge +1, at the O vacancy of amorphous InGaZnO₄ in a stack of amorphous SiO₂ on amorphous InGaZnO₄, by its depth at interface 2, amorphous InGaZnO₄ over amorphous SiO₂"], "model": "The clean cell has 245 atoms and is 11.0 × 11.0 Å in the plane. It repeats 14 Å of amorphous InGaZnO₄ and 12 Å of amorphous SiO₂, with no vacuum. The periodic stack has 14 Å of amorphous InGaZnO₄ and 12 Å of amorphous SiO₂, with two abrupt interfaces and no hydrogen. Both glasses were melted and quenched together, with walls to keep their cations from mixing, on the learned potential NEP89, and then annealed on the learned potential PET-MAD, while a restraint kept the layers from polarising along the normal. This one was chosen from 8 that r²SCAN relaxed, by their energies, gaps, built-in fields and odd coordinations. r²SCAN aged it by keeping whichever of 644 local disturbances lowered it, and relaxed its atoms and its period at a fixed area. The disorder of so small a cell leaves a built-in field of about 0.6 V/nm in the amorphous SiO₂, in r²SCAN. It is one model of many possible local structures.", "method": "Plane-wave PAW DFT in our DFT code, with waves that fade out about a cutoff of 510 eV and end at 561, the one k-point (¼, ¼, ¼) and 0.01 eV of Gaussian smearing. A model of springs sketched routes for this step, with its possible partners and the sides from which they meet. A learned potential followed those, and proposed 4 routes. The meta-GGA r²SCAN took a single point at each one's top, and relaxed the ends of each, with all atoms free in a fixed lattice. It ran a climbing-image nudged elastic band of five inner images on 2 of them, and the one with about the lowest top is given, with a preference for the named bonds and for low ends. The screened hybrid HSE06 then relaxed that route's ends and band again. The values in the double range-separated hybrid HISS are single points on HSE06's structures. A charge's periodic images are removed by this study's own solution of Komsa and Pasquarello's model for layered dielectrics. A band edge is the bulk's in the same functional, lined up by the potential in its layer. Every functional's start, top and end were solved with a search for lower electronic states. This is one step at one site of one model, and another mechanism can be lower. The energies have no vibrations, tunnelling or temperature.", "known_errors": "Against 10 measured activation energies of H₂'s reaction with dangling bonds and of the H's loss, with zero-point terms, HSE06 was 0.35 eV off on average (16% of their size). That missed our marks, but beat predicting no change between like cases. The others' mean misses were: HISS 0.36 eV (17%), r²SCAN 0.39 eV (18%). At the Si and Ge of a channel, its barriers counted from H₂ in the gas were on average 0.33 eV too low (21%), and its energies to free an H atom 0.48 eV too high (18%). Some of the measured barriers count from H₂ dissolved in the oxide, which could move that first error by 0.1 eV (6%) either way. Those are all in Si, SiGe, SiC or SiO₂, and no other material's, passivant's or step's energy was checked. In 162 cases drawn at random, a wider search from another seed found a top over 0.1 eV lower in r²SCAN for 11, by up to 1.05 eV (65% of its barrier). In 124 cases, VASP's r²SCAN barrier on the same structures differed by 0.01 eV on average (0.9%).", "notes": ["In r²SCAN another route's end, with the products placed otherwise, lies 0.14 eV under this one's, so the barrier from there is that much higher."], "conventions": "The reaction energy is the end's less the start's. Each is this route's own local minimum, with the reactants or the products side by side, and their lowest form can lie well under it. Atoms keep their numbers in the clean stack, but for added ones and the site's own H, which follow those, and z runs across the layers. Each near atom is given in one periodic image, so a bond may cross the cell's edge. An IAO charge is an atom's charge in our DFT code's intrinsic atomic orbitals. This thin cell's gap is wider than the bulk's, so it can hold a carrier on atoms that it would leave in a thick layer.", "bonds_in_HSE06": {"broken": ["In38–H246", "Zn55–H246"], "formed": ["O201–H246"]}, "barrier_eV": {"HSE06": 1.0, "HISS": 1.2, "r²SCAN": 0.96}, "reverse_barrier_eV": {"HSE06": 0.66, "HISS": 0.69, "r²SCAN": 0.56}, "reaction_energy_eV": {"HSE06": 0.35, "HISS": 0.51, "r²SCAN": 0.4}, "agreement_of_the_functionals": {"spread_of_the_barrier": "0.24 eV, or 24% of HSE06's barrier", "all_give_the_reaction_energy_one_sign": true}, "paths": {"HSE06": {"distance_along_it_angstrom": [0.0, 0.45, 0.99, 1.47, 1.85, 2.26, 2.59], "uncorrected_energy_eV": [0.0, 0.06, 0.45, 0.99, 0.49, 0.34, 0.33], "lengths_angstrom": {"Ga6–H246": [2.95, 2.76, 2.57, 2.4, 2.31, 2.33, 2.35], "In38–H246": [1.84, 1.82, 1.85, 2.07, 2.36, 2.59, 2.66], "Zn55–H246": [1.79, 1.78, 1.81, 1.93, 2.1, 2.18, 2.2], "O201–H246": [2.74, 2.53, 2.0, 1.4, 1.01, 0.98, 0.98]}}, "r²SCAN": {"distance_along_it_angstrom": [0.0, 0.48, 1.0, 1.5, 1.88, 2.19, 2.52], "uncorrected_energy_eV": [0.0, 0.07, 0.42, 0.95, 0.53, 0.41, 0.39], "lengths_angstrom": {"Ga6–H246": [2.95, 2.75, 2.58, 2.4, 2.32, 2.33, 2.35], "In38–H246": [1.85, 1.84, 1.86, 2.09, 2.36, 2.55, 2.66], "Zn55–H246": [1.77, 1.76, 1.78, 1.9, 2.09, 2.17, 2.19], "O201–H246": [2.75, 2.53, 2.04, 1.41, 1.02, 1.0, 0.99]}}}, "hydrogen's_vibrations_in_r²SCAN": {"moving_atoms_with_all_others_held": ["H246"], "harmonic_modes_per_cm": {"start": [585, 1089, 1417], "top": ["1130i", 970, 1094], "end": [774, 984, 3111]}, "zero_point_energy_to_add_eV": {"barrier": {"H": -0.064, "D": -0.045}, "reverse_barrier": {"H": -0.174, "D": -0.123}, "reaction_energy": {"H": 0.11, "D": 0.078}}}, "rates": {"about": "Estimates as (kT/h) exp(−barrier/kT), with any zero-point term above, and with no entropy or tunnelling. They are for atoms that already lie as at that end, so the supply of a reactant isn't in them. A barrier under 0.15 eV has none, nor has a path with no top between its ends, or an end that is held or that lies over a dip. The isotope ratio is from the harmonic partition functions of the modes above. An error of 0.1 eV is a factor of 18 at 125 °C, and of 6 at 400 °C.", "forward at 125 °C": {"log10_per_second": {"HSE06": 1.1, "HISS": -1.5, "r²SCAN": 1.6}, "spread_in_decades": 3.1, "rate_over_that_with_D_for_every_moving_H": 1.9}, "forward at 400 °C": {"log10_per_second": {"HSE06": 6.1, "HISS": 4.6, "r²SCAN": 6.4}, "spread_in_decades": 1.8, "rate_over_that_with_D_for_every_moving_H": 1.6}, "reverse at 125 °C": {"log10_per_second": {"HSE06": 6.8, "HISS": 6.4, "r²SCAN": 8.0}, "spread_in_decades": 1.6, "rate_over_that_with_D_for_every_moving_H": 4.6}, "reverse at 400 °C": {"log10_per_second": {"HSE06": 9.5, "HISS": 9.3, "r²SCAN": 10.3}, "spread_in_decades": 1.0, "rate_over_that_with_D_for_every_moving_H": 2.5}}, "electrons_in_HSE06": {"gap of amorphous InGaZnO₄, eV": 2.62, "start": {"iao_charges": {"H246": -0.3, "Zn55": 1.51, "Ga6": 1.13, "In38": 0.99, "O201": -0.99}}, "top": {"iao_charges": {"H246": 0.03, "Zn55": 1.47, "Ga6": 1.14, "In38": 0.69, "O201": -0.9}, "localised orbitals over the valence edge of amorphous InGaZnO₄": [{"eV": 0.78, "spin": "both", "filling": 1.0, "largest_shares": {"H246": 0.21, "O201": 0.2, "In38": 0.13, "Zn55": 0.07}}]}, "end": {"iao_charges": {"H246": 0.3, "Zn55": 1.42, "Ga6": 1.15, "In38": 0.48, "O201": -0.83}, "localised orbitals over the valence edge of amorphous InGaZnO₄": [{"eV": 1.23, "spin": "both", "filling": 1.0, "largest_shares": {"In38": 0.25, "Zn55": 0.12, "H246": 0.11, "O189": 0.08}}]}}, "ends_in_HSE06": {"start": [{"atom": "H246", "bonds_angstrom": {"Zn55": 1.788, "In38": 1.837}, "bond_angles_degrees": [107.4]}, {"atom": "Zn55", "bonds_angstrom": {"H246": 1.788, "O181": 1.913, "O227": 2.033, "O95": 2.119}, "bond_angles_degrees": [87.4, 96.3, 100.0, 108.8, 124.6, 128.5]}, {"atom": "Ga6", "bonds_angstrom": {"O201": 1.894, "O213": 1.961, "O198": 1.97, "O81": 1.994, "O115": 2.016}}, {"atom": "In38", "bonds_angstrom": {"H246": 1.837, "O125": 2.016, "O68": 2.064, "O98": 2.162, "O189": 2.177}}, {"atom": "O201", "bonds_angstrom": {"Ga6": 1.894, "Ga12": 1.92, "Zn57": 1.966}, "bond_angles_degrees": [96.9, 109.2, 150.7]}], "end": [{"atom": "H246", "bonds_angstrom": {"O201": 0.981}}, {"atom": "Zn55", "bonds_angstrom": {"O181": 1.944, "O227": 1.997, "O95": 2.202, "In38": 2.65}, "bond_angles_degrees": [87.5, 99.0, 103.8, 112.3, 126.1, 128.4]}, {"atom": "Ga6", "bonds_angstrom": {"O213": 1.925, "O198": 1.948, "O81": 1.95, "O115": 1.952, "O201": 2.101}}, {"atom": "In38", "bonds_angstrom": {"O125": 2.082, "O68": 2.159, "O189": 2.249, "O98": 2.272, "Zn55": 2.65}}, {"atom": "O201", "bonds_angstrom": {"H246": 0.981, "Ga12": 2.082, "Ga6": 2.101, "Zn57": 2.111}, "bond_angles_degrees": [91.8, 93.5, 95.0, 99.7, 107.2, 156.7]}]}, "near_atoms_in_HSE06_angstrom": {"start": {"H246": [-1.1, -0.52, -0.1], "O201": [1.39, 0.56, -0.5], "Zn55": [-0.04, -1.79, 0.6], "In38": [-1.85, 0.4, 1.29], "Ga6": [0.34, 1.33, -1.88], "Ga12": [1.42, 2.1, 0.65], "O181": [1.64, -1.58, 1.48], "O115": [0.0, 2.71, -0.45], "Zn57": [2.74, -0.73, 0.11], "O189": [-0.57, -0.7, 2.67], "O95": [0.26, -2.86, -1.2], "O81": [-1.61, 1.31, -2.28], "O198": [0.85, -0.14, -3.09], "O140": [1.95, 1.3, 2.22], "Zn42": [-0.29, -1.8, -2.85], "O75": [-2.2, -1.53, -2.43], "O227": [-1.44, -3.18, 1.09], "In23": [-3.29, -0.01, -1.68], "O98": [-3.61, 0.89, 0.14], "O122": [2.77, 3.08, -0.23], "O213": [1.41, 2.75, -2.72], "O106": [4.28, 0.27, 0.75], "In29": [1.18, 4.35, -1.24], "Zn51": [4.3, 1.81, -0.31], "Si156": [-2.34, 2.35, -3.35]}, "top, those over 0.1 Å from the start": {"H246": [0.0, 0.0, 0.0], "O201": [1.23, 0.5, -0.46], "In38": [-1.7, 0.3, 1.14]}, "end, those over 0.1 Å from the start": {"H246": [0.68, 0.03, -0.16], "Zn55": [-0.1, -1.85, 0.68], "In38": [-1.66, 0.26, 1.09], "Ga6": [0.25, 1.42, -2.0], "Ga12": [1.44, 2.19, 0.71], "Zn57": [2.89, -0.82, 0.24], "O189": [-0.5, -0.76, 2.72], "O227": [-1.41, -3.29, 1.12], "In23": [-3.24, -0.09, -1.56]}}, "other_routes_in_r²SCAN": ["Its top lies 0.03 eV over the given one's."], "run_times": ["r²SCAN relaxation in our DFT code (245 atoms): 102 s on 16 vCPUs (AMD EPYC).", "r²SCAN single point with a search for lower states in our DFT code, 4 runs (245 atoms): 126 to 278 s each on 16 vCPUs (AMD EPYC).", "sketches of the reaction's routes from a model of springs: 5 s on 2 vCPUs (AMD EPYC).", "searches for saddles and their ends with a learned potential, and not DFT (245 atoms): 91 s on one shared H100.", "r²SCAN single point in our DFT code, 4 runs (245 atoms): 49 to 68 s each on 16 vCPUs (AMD EPYC).", "r²SCAN relaxation of a reaction's end in our DFT code, 8 runs (245 atoms): 92 to 178 s each on 16 vCPUs (AMD EPYC, Intel Xeon).", "r²SCAN elastic band in our DFT code, 2 runs (245 atoms): 823 to 1,409 s each on 16 vCPUs (AMD EPYC).", "HSE06 relaxation in our DFT code (245 atoms): 22 s on one H200.", "HSE06 single point with a search for lower states in our DFT code, 4 runs (245 atoms): 36 to 42 s each on one H200.", "HSE06 relaxation of a reaction's end in our DFT code, 2 runs (245 atoms): 15 to 18 s each on one H200.", "HSE06 elastic band in our DFT code (245 atoms): 79 s on one H200.", "HISS single point with a search for lower states in our DFT code, 4 runs (245 atoms): 61 to 66 s each on one H200.", "r²SCAN displacements of hydrogen in our DFT code, 3 runs (245 atoms): 229 to 380 s each on 16 vCPUs (AMD EPYC, Intel Xeon)."]}